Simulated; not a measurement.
{"formula": "V5W5Si6", "space_group": "Cm", "property": "orbital make-up of the electronic states", "method": {"name": "r²SCAN, with Löwdin's projections of the states", "program": "our DFT code", "known_error": "In our tests on 61 crystals, our DFT code and VASP agreed within 0.05 eV on a centre and 1 point on a share nine times in ten, but another choice of orbitals often changes a share by 10 to 60% of itself, and typically moves a centre by 0.1 eV, or by 0.3 for an early metal's d and 0.7 for a metal's p."}, "notes": ["Our DFT code projects the states on free atoms' orbitals, made orthogonal by Löwdin's method, and our own script averages over energy, so counts and shares are approximate.", "A shell's centre is the mean energy of the middle 80% of its filled states, over all its element's atoms, and its marks are the means around their 10% and 90% points. Its count includes its share of the bonds, so a formally empty shell has one too.", "Energies are from the Fermi level, and states are counted down to −17 eV. A shell may have gaps between its marks, so its centre is a mean and needn't be a level. Weight in a distant band can pull a mark far out, and the centre too.", "Densities of states are of both spins, and are converged to about 5%, except beside narrow peaks and in dips. Those at the Fermi level are averaged over about 0.1 eV, so beside a steep edge they take in its tail.", "The rest of the states lies in shells that aren't named, such as most elements' outer s, or in no orbital, as between the atoms. Most metals' empty p shells aren't projected on, so their neighbours' counts and shares take in part of that weight.", "These states are calculated without spin–orbit coupling, which would split W 5d.", "The remaining notes are on the crystal's structure and ground state.", "The crystal lies 41 meV per atom above another structure of this formula, one from Alexandria in space group Amm2."], "values": {"filled_shells": {"V 3d": {"electrons_per_atom": 4.0, "centre_eV": -2.01, "lower_mark_eV": -5.0, "upper_mark_eV": -0.4}, "W 5d": {"electrons_per_atom": 5.2, "centre_eV": -3.28, "lower_mark_eV": -6.6, "upper_mark_eV": -0.9}, "Si 3p": {"electrons_per_atom": 2.9, "centre_eV": -4.38, "lower_mark_eV": -7.5, "upper_mark_eV": -2.0}}, "states_at_the_fermi_level_per_eV_per_atom": 0.63, "mean_states_per_eV_per_atom_in_ranges_from_the_fermi_level": {"−1.5 to 0 eV": 0.63, "−0.3 to 0 eV": 0.6, "0 to 0.3 eV": 0.59, "0 to 1.5 eV": 0.81}, "shares_at_the_fermi_level_percent": {"V 3d": 57, "W 5d": 31, "Si 3p": 6, "the rest": 7}, "states_at_the_fermi_level_per_eV_per_atom_of_its_element": {"V 3d": 1.14, "W 5d": 0.64, "Si 3p": 0.093}}, "structure": {"cell": {"a": 13.353, "b": 4.903, "c": 9.426, "beta": 134.8}, "sites": [["V", "2a", 0, 0, 0], ["V", "2a", 0.0515, 0, 0.5499], ["V", "2a", 0.3495, 0, 0.6961], ["V", "2a", 0.4982, 0, 0.143], ["V", "2a", 0.5507, 0, 0.6965], ["W", "2a", 0.1995, 0, 0.995], ["W", "2a", 0.7007, 0, 0.548], ["W", "2a", 0.8497, 0, 0.1449], ["W", "4b", 0.2754, 0.2499, 0.3477], ["Si", "2a", 0.1068, 0, 0.3489], ["Si", "2a", 0.4464, 0, 0.3501], ["Si", "2a", 0.6003, 0, 0.0045], ["Si", "2a", 0.9455, 0, 0.6859], ["Si", "4b", 0.276, 0.2481, 0.8449]], "relaxed_in": "r²SCAN", "starting_structure": "a calculated one from the Materials Project"}, "ground_state": {"method": "r²SCAN", "program": "our DFT code", "energy_above_hull_meV_per_atom": 41, "magnetic_order": "none"}, "notes_on_the_results": {"notes": ["Within 1.5 eV of the Fermi level the density of states, per eV and atom and averaged over about 0.1 eV, is highest (1.08) at +0.80 eV. Within 1.5 eV of the Fermi level it is lowest (0.48) at −0.60 eV."]}, "run_times": {"this_property": ["Our DFT code, r²SCAN single point with density of states (16 atoms, 8×8×8 k-mesh, 15×15×15 k-mesh for the density of states): 5.2 min on 16 vCPUs (AMD EPYC)."]}}